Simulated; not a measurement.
{"formula": "ZnFe2O4", "space_group": "Fd-3m", "property": "the electronic and static permittivities, Born charges and optical vibrations at Γ", "method": {"name": "the dielectric response, starting from the crystal as relaxed in r²SCAN+rVV10", "program": "our DFT code", "run_in": "r²SCAN+rVV10, with HSE06's ε∞", "as_run": ["Our DFT code calculated the vibrations at Γ and the Born charges in r²SCAN+rVV10, from the forces and the Berry phases with atoms moved, for the relaxed crystal, in its magnetic order and averaged over that order's domains. Perturbation theory here doesn't take that functional with spin, so the electronic permittivity is HSE06's, on the same structure. In our tests HSE06's electronic permittivity was 5% below the measured one in MnO, and 7 to 25% below PBEsol+U's in four oxides."], "by_quantity": ["birefringence: HSE06, on the structure from r²SCAN+rVV10, of the electrons alone, at long wavelengths; in size", "electronic permittivity: HSE06, on the structure from r²SCAN+rVV10", "refractive index: HSE06, on the structure from r²SCAN+rVV10, of the electrons alone, at long wavelengths"], "in_general": "Perturbation theory gives the electronic permittivity and, except in most magnets, the Born charges. Where it can't take the ground state's functional, another stands in. Harmonic vibrations give the ions' part. Against measurements, r²SCAN's electronic permittivity was typically 5% off (HSE06's 2%), at worst 31% high or 66% low, and the top frequency 3%. Across 120 crystals, r²SCAN's static permittivity was typically 4% off below 20, and 21% above. Our DFT code gives the electrons' response and force constants. A repeat uses VASP. Our own scripts take slopes where runs give only forces or Berry phases, impose symmetry and sum rules, find the modes, and apply Gonze and Lee's formulas."}, "notes": ["Our DFT code calculated the vibrations at Γ and the Born charges in r²SCAN+rVV10, from the forces and the Berry phases with atoms moved, for the relaxed crystal, in its magnetic order and averaged over that order's domains. Perturbation theory here doesn't take that functional with spin, so the electronic permittivity is HSE06's, on the same structure. In our tests HSE06's electronic permittivity was 5% below the measured one in MnO, and 7 to 25% below PBEsol+U's in four oxides."], "structure": {"origin_choice": 2, "cell": {"a": 8.4}, "sites": [["Zn", "8a", 0.125, 0.125, 0.125], ["Fe", "16d", 0.5, 0.5, 0.5], ["O", "32e", 0.2601, 0.2601, 0.2601]], "relaxed_in": "r²SCAN+rVV10", "starting_structure": "a measured one from the Crystallography Open Database"}, "values": {"electronic_permittivity": "4.78 (in HSE06, on the structure from r²SCAN+rVV10)", "static_permittivity": 19.2, "refractive_index": "2.187 (in HSE06, on the structure from r²SCAN+rVV10)", "birefringence": "0 (in HSE06, on the structure from r²SCAN+rVV10)", "lowest_optical_vibration_at_Γ_in_cm⁻¹": "105 (in r²SCAN+rVV10)", "highest_vibration_at_Γ_without_the_longitudinal_shift_in_cm⁻¹": "658 (in r²SCAN+rVV10)", "highest_vibration_at_Γ_with_the_longitudinal_shift_in_cm⁻¹": 663}, "notes_on_the_results": {"notes": ["Electronic permittivity ε∞, with the ions held: 4.78. Well below the gap and above the vibrations, the mean gives a refractive index of 2.187.", "Born charges in e, as means over directions: Zn +2.47, Fe +3.83 (principal values +3.12, +3.12 and +5.25), O −2.53.", "Static permittivity, with the ions free and the cell held: 19.2. Of the 14.4 that the ions add to the mean, 10.4 comes from the vibration at 306 cm⁻¹ (kinetic energy 43% O, 42% Fe and 15% Zn) and 3.53 from that at 339 cm⁻¹ (57% Fe and 34% O). The polar vibrations' mean frequency, weighted by what each adds and taken over inverse squares, is 316 cm⁻¹.", "Optical vibrations at Γ, without the longitudinal shift, in cm⁻¹: 105 (×3), 158* (×3), 176 (×3), 198 (×2), 306* (×3), 310 (×3), 339* (×3), 348 (×2), 351 (×3), 399, 436 (×3), 478 (×2), 517* (×3), 563 (×3), 638, 658. Those marked * are infrared-active. The lowest one's kinetic energy is 95% Fe, and the highest one's 100% O. With the field that a long polar wave brings, the highest frequency in any direction is 663 cm⁻¹, and that vibration's kinetic energy is 74% O and 22% Fe.", "For comparison, the crystal was relaxed again and calculated wholly in PBEsol, with a U of 3.5 eV on Fe, without dispersion forces. Its volume there is 1.3% larger. That gives a mean electronic permittivity of 6.46 and a static one of 18.7, with the lowest vibration at 111 cm⁻¹."]}, "run_times": {"this_calculation": ["Our DFT code, r²SCAN+rVV10 finite-difference Γ-point phonons with their ground state (28 atoms, 72 k-points, spin-polarised): 26 min on 16 vCPUs (AMD EPYC).", "Our DFT code, r²SCAN+rVV10 single point with Berry-phase polarisation, 12 runs (28 atoms, 245 k-points, spin-polarised): 2.1 to 14 min each on 16 vCPUs, summing to 1.8 h.", "Our DFT code, HSE06 single point (28 atoms, 36 k-points, spin-polarised): 7.1 min on 16 vCPUs (Intel Xeon).", "Our DFT code, HSE06 DFPT permittivity and Born charges with their ground state (28 atoms, 36 k-points, spin-polarised): 25 min on 32 vCPUs (Intel Xeon).", "Our DFT code, PBEsol+U single point, 2 runs (28 atoms, spin-polarised): 40 s (36 k-points) and 75 s (150 k-points) on 4 vCPUs.", "Our DFT code, PBEsol+U relaxation (28 atoms, 36 k-points, spin-polarised, 5 steps): 72 s on 16 vCPUs (Intel Xeon).", "Our DFT code, PBEsol+U single point with band energies, 2 runs (28 atoms, 150 k-points, spin-polarised): 35 s (bands at 14 k-points) and 59 s (bands at 65 k-points) on 16 vCPUs (AMD EPYC).", "Our DFT code, PBEsol+U DFPT Γ-point phonons, permittivity and Born charges with their ground state (28 atoms, 64 k-points, 64-point k-mesh for the field's response in a reduced basis, spin-polarised): 32 min on 16 vCPUs (AMD EPYC).", "Together these used 60 vCPU-hours."]}}